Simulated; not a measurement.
{"formula": "BiSnBS4", "space_group": "P2_1", "property": "piezoelectric response", "method": {"name": "r²SCAN+rVV10, from the Berry phases and stresses of strained cells, the Born charges and the vibrations at Γ, at 0 K, with the response to a field in r²SCAN", "program": "dft", "known_error": "In our tests of r²SCAN on three crystals like wurtzite, d₃₃ was 2 to 20% from the measured one, and a soft crystal's coefficients, or those whose electrons' and atoms' parts largely cancel, can be much further off."}, "notes": ["The coefficients are the independent ones of one domain, in Voigt's notation, with x along a and y in the plane of a and b. e is for a held strain, and d for a free crystal. Both change sign in the inverted crystal.", "The values leave out spin–orbit coupling.", "The remaining notes are on the crystal's structure and ground state.", "Without spin–orbit coupling, the gap in r²SCAN+rVV10 of a compound of Pb, Bi or Po can be far wider than the real one, as it is in PbTe and Bi₂Te₃.", "With spin–orbit coupling a gap in r²SCAN+rVV10 is usually too narrow, so it needn't be nearer the real one than the gap without."], "structure": {"cell": {"a": 5.979, "b": 6.267, "c": 9.124, "beta": 107.63}, "sites": [["Bi", "2a", 0.1919, 0, 0.355], ["Sn", "2a", 0.2301, 0.0724, 0.9426], ["B", "2a", 0.3468, 0.4963, 0.3032], ["S", "2a", 0.0651, 0.4929, 0.3398], ["S", "2a", 0.0967, 0.4801, 0.9218], ["S", "2a", 0.4931, 0.251, 0.2826], ["S", "2a", 0.5035, 0.7403, 0.2988]], "relaxed_in": "r²SCAN+rVV10", "starting_structure": "a guess, made by putting other elements into another crystal's structure, and relaxing or resizing it with learned potentials"}, "values": {"largest_longitudinal_e_C_per_m2": 0.27, "largest_longitudinal_d_pC_per_N": 8.9, "largest_shear_d_pC_per_N": 27.2, "size_of_hydrostatic_d_pC_per_N": 6.5, "largest_longitudinal_g_mV_m_per_N": 48.5, "largest_thickness_coupling_k2_percent": 1.0, "largest_shear_thickness_coupling_k2_percent": 1.9, "largest_clamped_film_e31f_C_per_m2": 0.67, "largest_harvesting_figure_GPa": 0.97, "e_C_per_m2": {"e14": 0.01, "e16": -0.08, "e21": -0.42, "e22": 0.24, "e23": -0.05, "e25": 0.38, "e34": -0.02, "e36": -0.01}, "d_pC_per_N": {"d14": 1.1, "d16": -7.4, "d21": -7.4, "d22": 3.1, "d23": -2.2, "d25": 26.7, "d34": -3.8, "d36": -1.0}, "elastic_constants_GPa": {"C11": 37.5, "C12": 3.7, "C13": 12.8, "C22": 105, "C23": 3.4, "C33": 41.8, "C44": 5.9, "C55": 13.4, "C66": 10.8, "C15": -4.8, "C25": -1.9, "C35": 4.7, "C46": 0.0}}, "ground_state": {"method": "r²SCAN+rVV10", "program": "dft", "energy_above_hull_meV_per_atom": 0, "magnetic_order": "none"}, "notes_on_the_results": {"notes": ["The longitudinal e is largest in size along (x, y, z) = (−0.76, 0.51, 0.41), at −0.27 C/m². Of that, +0.02 comes from the electrons with the atoms held, and −0.29 from the atoms' shifts, to which the vibration at 73 cm⁻¹ (51% Sn and 40% S, by kinetic energy) gives −0.18.", "A plate's most nearly longitudinal thickness vibration has a coupling k² of up to 1.0%, with the plate's normal along (x, y, z) = (−0.81, 0.40, 0.42). Along it, the static permittivity with the cell held is 18.3, and the stiffness against stretching is 40 GPa. A shear thickness vibration's k² is up to 1.9%, with the normal along (x, y, z) = (−0.57, 0.72, 0.40). Its motion is along (x, y, z) = (0.87, 0.20, −0.44), with an e of 0.37 C/m² in size and a stiffness at zero field of 23.9 GPa. The static permittivity along that normal is 33.1.", "In a film that its substrate holds in the plane, the transverse coefficient e₃₁,f, which is the charge on its faces for a stretch in the plane, is up to 0.67 C/m² in size, with the film's normal along b. With that normal, e₃₁,f is −0.67 C/m² for a stretch along (x, y, z) = (0.85, 0.00, −0.53), against +0.18 for one across that. Of the −0.67, +0.18 comes from the electrons with the atoms held, and −0.85 from the atoms' shifts, to which the vibration at 73 cm⁻¹ (51% Sn and 40% S, by kinetic energy) gives −0.61. The harvesting figure e₃₁,f²/ε is up to 0.97 GPa, with the normal along (x, y, z) = (0.09, 0.98, 0.16), where e₃₁,f is 0.66 C/m² in size and the film's relative permittivity is 51.4.", "In size, the largest longitudinal d is 8.9 pC/N, along (x, y, z) = (−0.68, 0.54, 0.49). The largest voltage coefficient g of a plate with electrodes on its faces, which is d over the free crystal's permittivity, both along its normal, is 48.5 mV m/N, along (x, y, z) = (−0.80, 0.37, 0.47). The largest shear coefficient of any cut is 27.2 pC/N in size, with the field along b, and the shear in the plane normal to the field. The hydrostatic coefficient, which is the polarisation that an equal pressure on all sides gives, is 6.5 pC/N in size. For a field along the polar axis, in whichever sense gives the larger result, the least of the three principal strain coefficients is −8.8 pC/N."]}, "run_times": {"this_property": ["r²SCAN+rVV10 finite-difference Γ-point phonons with their ground state (14 atoms, 60 k-points): 4.4 min on 16 vCPUs (Intel Xeon).", "r²SCAN DFPT permittivity and Born charges with their ground state (14 atoms, 60 k-points, further k-points of its own for the field's response): 46 s on 16 vCPUs (AMD EPYC).", "r²SCAN+rVV10 single point with Berry-phase polarisation, 9 runs (14 atoms, 144 k-points): 13 to 18 s each on 16 vCPUs (AMD EPYC), summing to 2.3 min.", "Together these used 2.0 vCPU-hours."]}}